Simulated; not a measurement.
{"material": "amorphous Nb₅₅Hf₄₅ oxide", "nominal_atomic_percent": {"Hf": 13.74, "Nb": 16.79, "O": 69.47}, "how_its_cells_were_made": "The learned potential PET-MAD-S 1.6 cooled 6 melts of about 99 atoms (starting temperature 3900 to 4400 K) at 85 to 97 K/ps, with its pressure corrected to DFT's, to 45% of their starting temperature, and then to 300 K in a few ps. VASP, in r²SCAN+rVV10 without spin, then relaxed each glass's atoms and volume at 0 K. Springs kept the hot anions from pairing. So fast a quench leaves more disorder than a real glass has, and the composition may really crystallise or unmix.", "cell": "Number 5 of 6. One cell's values scatter about the glass's.", "atoms_in_the_cell": {"Hf": 13, "Nb": 18, "O": 71}, "structure": {"method": "A learned potential's quench, last relaxed in r²SCAN+rVV10 by our DFT code.", "cubic_cell_side_angstrom": 11.336, "positions_angstrom": {"Hf": [[7.84, 9.1, 1.03], [7.1, 0.24, 4.06], [7.26, 2.6, 8.5], [10.04, 2.2, 3.8], [6.67, 6.36, 2.16], [10.21, 3.04, 7.87], [8.62, 3.28, 0.17], [10.01, 10.2, 3.15], [5.47, 9.61, 6.6], [3.8, 3.59, 8.74], [11.01, 0.42, 0.38], [5.51, 0.71, 10.85], [0.62, 0.01, 8.43]], "Nb": [[8.91, 0.17, 6.61], [3.77, 9.48, 9.51], [11.16, 6.5, 7.15], [4.07, 1.96, 2.93], [9.36, 6.67, 3.88], [2.13, 2.33, 11.16], [11.07, 4.3, 1.75], [4.35, 8.31, 3.2], [4.49, 4.72, 4.62], [2.78, 6.84, 7.35], [2.96, 5.52, 1.86], [3.09, 1.2, 6.0], [8.45, 11.1, 9.91], [1.83, 10.91, 2.72], [7.81, 3.39, 5.45], [8.01, 8.21, 8.43], [5.42, 6.53, 10.39], [5.42, 3.67, 0.67]], "O": [[6.2, 4.34, 5.28], [3.98, 7.73, 10.3], [2.99, 2.62, 7.23], [4.04, 2.02, 10.17], [1.34, 5.2, 1.04], [9.28, 0.13, 4.6], [6.7, 6.85, 9.08], [10.42, 10.85, 9.86], [1.74, 0.22, 6.69], [0.64, 10.03, 3.79], [9.23, 4.08, 4.52], [2.55, 0.96, 4.08], [5.21, 0.64, 3.54], [6.79, 0.73, 9.26], [0.27, 3.3, 3.31], [8.26, 10.18, 8.09], [1.1, 10.48, 1.1], [3.42, 9.91, 2.75], [4.83, 5.77, 1.02], [2.75, 1.26, 1.67], [2.91, 7.36, 2.28], [10.53, 10.77, 7.02], [9.01, 1.21, 8.32], [3.43, 3.63, 0.95], [6.61, 7.36, 0.22], [3.75, 5.68, 5.96], [7.83, 10.33, 2.75], [10.62, 5.85, 2.78], [2.14, 10.05, 8.94], [7.34, 1.68, 6.44], [9.73, 9.97, 1.12], [8.94, 3.42, 9.51], [9.46, 3.01, 2.0], [0.35, 1.92, 8.34], [0.4, 2.49, 0.64], [5.14, 3.67, 2.77], [9.12, 1.23, 11.17], [9.66, 8.49, 4.07], [5.93, 8.47, 2.28], [10.84, 0.7, 2.5], [9.89, 2.08, 6.02], [2.75, 4.78, 3.48], [8.26, 9.08, 10.25], [8.32, 3.92, 7.2], [7.12, 4.57, 1.13], [4.53, 0.1, 6.33], [9.97, 4.73, 0.28], [11.19, 4.77, 7.68], [5.12, 4.63, 10.27], [6.69, 2.7, 10.76], [9.98, 6.43, 5.67], [4.15, 10.58, 10.96], [1.35, 0.76, 10.41], [5.33, 1.77, 1.25], [7.59, 6.09, 3.91], [7.09, 10.87, 0.1], [8.43, 7.41, 1.97], [5.58, 3.35, 7.98], [4.66, 8.77, 4.96], [3.8, 8.39, 7.47], [7.82, 2.08, 3.88], [9.66, 7.51, 8.09], [4.99, 6.33, 3.53], [2.04, 3.63, 9.92], [1.23, 7.22, 8.38], [6.96, 8.24, 6.93], [1.34, 6.64, 6.0], [5.34, 9.98, 8.62], [3.94, 2.82, 4.76], [3.54, 5.62, 8.52], [7.16, 10.55, 5.77]]}}, "density": {"method": "The volume that VASP's r²SCAN+rVV10 gave after the learned potential's quench.", "known_error": "It was 4% from the measured density (root mean square) in 45 oxide glasses and dense films.", "g_per_cm3": 5.85}, "thermal_conductivity": {"method": "Calculated by the harmonic theory of Allen and Feldman, in r²SCAN+rVV10 without spin, by our plane-wave PAW DFT code. That relaxed the cell's atoms again at its volume, to 0.003 eV/Å, and found its force constants by perturbation theory, at 500 eV and Γ. They were interpolated to 4×4×4 wavevectors, with the long-ranged forces of the Born charges. A mode's diffusivity sums its couplings to the others by the heat flux, and we gave that sum's delta function a Gaussian's standard deviation of 1.1 meV, which is four spacings of the lower half of the modes. The modes have Bose–Einstein statistics, and the structure is frozen at every temperature. Anharmonicity, the long free paths of sound waves, any electrons' heat and a film's interfaces are left out.", "known_error": "It usually reads low, and it failed its check on films. For about 55 bulk oxide glasses at room temperature, it gave a median 0.8 of the measured value, and 0.65 to 1.1 for eight in ten. About a quarter of those were measured as diffusivities, which we multiplied by our own heat capacities. For 19 oxide and nitride films the median was 0.8 too, but that range was 0.5 to 1.6, and it predicted the changes between one laboratory's films no better than assuming none. In–Zn and In–Ga–Zn oxides read 0.45 to 0.75, and no oxide of Hf or Zr could be checked. Other temperatures are nearly unchecked, and the cold values can be much lower still, as Si₃N₄'s was at 100 K.", "at_300_k_w_per_m_k": 0.681, "along_x_y_and_z_at_300_k_w_per_m_k": [0.66, 0.672, 0.713], "by_temperature_w_per_m_k": {"100 K": 0.345, "150 K": 0.47, "200 K": 0.562, "250 K": 0.631, "300 K": 0.681, "400 K": 0.747, "500 K": 0.785, "600 K": 0.809}}, "dielectric_response": {"method": "Perturbation theory in r²SCAN+rVV10 by our DFT code, on a shifted 2×2×2 mesh, with the ions' part from the harmonic modes at Γ. One soft mode can dominate that part in a cell.", "known_error": "These weren't themselves checked against measurements. In 356 oxide cells both constants were a median 2% above those of a method in VASP, whose static constant erred by about 25% against measured oxides. That one was 1.6 to 1.8 times too high for five of nine films with much La or Zr, and only 0.4 to 0.6 of the four highest measured constants, those of Nb₂O₅, SrTa₂O₆, LaLuO₃ and a bismuth borate.", "electronic_dielectric_constant": 4.23, "static_dielectric_constant": 17.4, "mean_born_charges_e": {"Hf": 5.2, "Nb": 5.77, "O": -2.41}}, "run_times": ["r²SCAN+rVV10 relaxation, perturbation theory with a field and Allen–Feldman sums in our DFT code (102 atoms): 848 s on 16 vCPUs (AMD EPYC)."]}